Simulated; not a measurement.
{"formula": "Sc2Ni2Zn", "space_group": "P4/mbm", "property": "orbital make-up of the electronic states", "method": {"name": "r²SCAN, with Löwdin's projections of the states", "program": "our DFT code", "known_error": "In our tests on 61 crystals, our DFT code and VASP agreed within 0.05 eV on a centre and 1 point on a share nine times in ten, but another choice of orbitals often changes a share by 10 to 60% of itself, and typically moves a centre by 0.1 eV, or by 0.3 for an early metal's d and 0.7 for a metal's p."}, "notes": ["Our DFT code projects the states on free atoms' orbitals, made orthogonal by Löwdin's method, and our own script averages over energy, so counts and shares are approximate.", "A shell's centre is the mean energy of the middle 80% of its filled states, over all its element's atoms, and its marks are the means around their 10% and 90% points. Its count includes its share of the bonds, so a formally empty shell has one too.", "In our tests against measurement (in arXiv:1505.05245 and arXiv:2007.11150), r²SCAN put the d states of Zn and Cd 1.6 to 3.2 eV too high.", "Energies are from the Fermi level, and states are counted down to −12 eV, or −17 for Sc 3d and Zn 3d. A shell may have gaps between its marks, so its centre is a mean and needn't be a level. Weight in a distant band can pull a mark far out, and the centre too.", "Densities of states are of both spins, and are converged to about 5%, except beside narrow peaks and in dips. Those at the Fermi level are averaged over about 0.1 eV, so beside a steep edge they take in its tail.", "The rest of the states lies in shells that aren't named, such as most elements' outer s, or in no orbital, as between the atoms. Most metals' empty p shells aren't projected on, so their neighbours' counts and shares take in part of that weight.", "The d shell of Sc is wide enough to take in part of the neighbours' states, so its weight in the filled states and at the Fermi level can be too high."], "structure": {"cell": {"a": 6.791, "c": 3.423}, "sites": [["Sc", "4g", 0.1757, 0.6757, 0], ["Ni", "4h", 0.3745, 0.8745, 0.5], ["Zn", "2b", 0, 0, 0.5]], "relaxed_in": "r²SCAN", "starting_structure": "a calculated one from the Alexandria database"}, "values": {"filled_shells": {"Sc 3d": {"electrons_per_atom": 2.0, "centre_eV": -2.16, "lower_mark_eV": -4.2, "upper_mark_eV": -0.3}, "Ni 3d": {"electrons_per_atom": 8.9, "centre_eV": -2.11, "lower_mark_eV": -3.0, "upper_mark_eV": -1.1}, "Zn 3d": {"electrons_per_atom": 10.0, "centre_eV": -7.22, "lower_mark_eV": -7.3, "upper_mark_eV": -7.1}}, "states_at_the_fermi_level_per_eV_per_atom": 0.81, "mean_states_per_eV_per_atom_in_ranges_from_the_fermi_level": {"−1.5 to 0 eV": 0.8, "−0.3 to 0 eV": 0.64, "0 to 0.3 eV": 0.93, "0 to 1.5 eV": 0.71}, "shares_at_the_fermi_level_percent": {"Sc 3d": 51, "Ni 3d": 20, "the rest": 29}, "states_at_the_fermi_level_per_eV_per_atom_of_its_element": {"Sc 3d": 1.04, "Ni 3d": 0.41, "Zn 3d": 0.008}}, "ground_state": {"method": "r²SCAN", "program": "our DFT code", "energy_above_hull_meV_per_atom": 67, "magnetic_order": "none"}, "notes_on_the_results": {"notes": ["Within 1.5 eV of the Fermi level the density of states, per eV and atom and averaged over about 0.1 eV, is highest (1.73) at −1.40 eV. Within 1.5 eV of the Fermi level it is lowest (0.48) at +1.10 eV.", "The remaining notes are on the crystal's structure and ground state.", "The crystal lies 67 meV per atom above another structure of this formula, one from OQMD in space group Immm."]}, "run_times": {"this_property": ["Our DFT code, r²SCAN single point with density of states (10 atoms, 360 k-points, 1,900-point k-mesh for the density of states): 22 s on 16 vCPUs (Intel Xeon)."]}}